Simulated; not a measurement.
{"formula": "Bi2CuTiS5", "space_group": "Cmc2_1", "property": "electric field gradients and quadrupole couplings", "method": {"name": "r²SCAN+rVV10", "program": "dft", "known_error": "In our tests on 74 crystals, none a known magnet or with a U, 83 quadrupole couplings lay typically 10% from the measured ones, but small ones can be far off, and in four salts with nearly degenerate d orbitals Fe's Mössbauer splittings were mostly 1.6 to 3 times too large."}, "notes": ["The gradients are for atoms at rest. Vzz is the tensor's principal value of largest size. A coupling is the size of eQVzz/h, for the isotope's tabulated quadrupole moment Q (Stone, IAEA, INDC(NDS)-0833, 2021, and for Bi arXiv:2503.19488). A site's number counts its element's sites in the structure's order. The gradients are calculated with harder PAW data than usual, which can change the gradients at elements other than Bi by about a tenth.", "Spin–orbit coupling is left out, which can move the gradients at and beside Bi. In our tests it moved some heavy elements' by next to nothing, and Bi's in Bi₂Se₃ by over half.", "The gradients are those of the magnetic state, whose order, uneven filling of the orbitals or slight distortion can give a site a gradient or an asymmetry that the structure's symmetry forbids. Where it makes a site's atoms differ, the largest is given. An NQR line leaves out the hyperfine field of that order, which would split it.", "The remaining notes are on the crystal's structure and ground state.", "r²SCAN+rVV10 can give a metal moments that are too large, or that the real one lacks, and can choose the wrong order."], "caution": "The crystal's structure or ground state is in some doubt; see the notes after the results.", "structure": {"cell": {"a": 3.635, "b": 16.402, "c": 12.33}, "sites": [["Bi", "4a", 0, 0.1239, 0], ["Bi", "4a", 0, 0.1207, 0.3542], ["Cu", "4a", 0, 0.4351, 0.1343], ["Ti", "4a", 0, 0.1869, 0.7051], ["S", "4a", 0, 0.0482, 0.7414], ["S", "4a", 0, 0.2852, 0.3465], ["S", "4a", 0, 0.3057, 0.071], ["S", "4a", 0, 0.3487, 0.6938], ["S", "4a", 0, 0.4938, 0.4781]], "relaxed_in": "r²SCAN+rVV10", "starting_structure": "a calculated one from the Alexandria database"}, "values": {"sites": {"Bi1": {"Vzz_1e21_V_per_m2": 19.6, "asymmetry": 0.54, "Vzz_axis": "at 81° to its shortest bond (to S)", "isotope": "209Bi", "quadrupole_coupling_size_MHz": 200, "highest_NQR_line_MHz": 32.6}, "Bi2": {"Vzz_1e21_V_per_m2": 34.8, "asymmetry": 0.65, "Vzz_axis": "at 38° to its shortest bond (to S)", "isotope": "209Bi", "quadrupole_coupling_size_MHz": 355, "highest_NQR_line_MHz": 57.1}, "Cu": {"Vzz_1e21_V_per_m2": 4.83, "asymmetry": 0.27, "isotope": "63Cu", "quadrupole_coupling_size_MHz": 25.7, "highest_NQR_line_MHz": 13.0}, "Ti": {"Vzz_1e21_V_per_m2": -1.49, "asymmetry": 0.44, "isotope": "49Ti", "quadrupole_coupling_size_MHz": 8.9, "highest_NQR_line_MHz": 1.87}, "S1": {"Vzz_1e21_V_per_m2": -1.84, "asymmetry": 0.66, "isotope": "33S", "quadrupole_coupling_size_MHz": 3.09, "highest_NQR_line_MHz": 1.65}, "S2": {"Vzz_1e21_V_per_m2": 3.54, "asymmetry": 0.18, "isotope": "33S", "quadrupole_coupling_size_MHz": 5.94, "highest_NQR_line_MHz": 2.99}, "S3": {"Vzz_1e21_V_per_m2": 2.84, "asymmetry": 0.08, "isotope": "33S", "quadrupole_coupling_size_MHz": 4.77, "highest_NQR_line_MHz": 2.39}, "S4": {"Vzz_1e21_V_per_m2": -8.46, "asymmetry": 0.51, "isotope": "33S", "quadrupole_coupling_size_MHz": 14.2, "highest_NQR_line_MHz": 7.39}, "S5": {"Vzz_1e21_V_per_m2": -6.5, "asymmetry": 0.48, "isotope": "33S", "quadrupole_coupling_size_MHz": 10.9, "highest_NQR_line_MHz": 5.66}}}, "ground_state": {"method": "r²SCAN+rVV10", "program": "dft", "energy_above_hull_meV_per_atom": 95, "magnetic_order": "ferromagnetic", "kind_of_order_is_decided_in_this_method": false}, "notes_on_the_results": {"notes": ["By Löwdin's projections, Bi1's p orbital along the axis of Vzz holds 0.74 electrons, and the two across it 0.75 each on average; Bi2's p orbital along the axis of Vzz holds 0.68 electrons, and the two across it 0.80 each on average. These counts move charge from anions to cations, so they compare only between sites with like neighbours, and to about 0.03 electron. In our tests an imbalance of under 0.2 electron followed the gradient poorly.", "At Cu, Ti, S1, S2, S3, S4 and S5, a coarser mesh of k-points may change the gradient by up to a quarter, or by 0.04 × 10²¹ V/m² where it is small.", "The remaining notes are on the crystal's structure and ground state.", "The magnetic order is undecided, since the lowest states are too close to rank with confidence.", "Spin–orbit coupling takes the ground state's largest spin moment from 0.28 to 0.08 μB."]}, "run_times": {"this_property": ["r²SCAN+rVV10 single point with electric field gradients, 2 runs (18 atoms, spin-polarised, 800 eV cutoff): 3.6 min (240 k-points) and 13 min (640 k-points) on 16 vCPUs (AMD EPYC).", "r²SCAN+rVV10 single point (18 atoms, 240 k-points, spin-polarised): 2.1 min on 16 vCPUs (AMD EPYC).", "Together these used 5.1 vCPU-hours."]}}